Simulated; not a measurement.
{"title": "HF splitting its H–F bond over Ga and AsH, with NH₃ as the proton's relay, on GaAs(110), with one OH on each top Ga and one H on each top As", "sort": "an etchant's dissociation", "process": "chemical etching, by neutral molecules or atoms in a vacuum, with no ions, light or solvent", "equation": "*Ga + *AsH + HF(g) + NH₃(g) → *Ga–F + *AsH–H + NH₃(g)", "notation": "A star marks an atom that is bound to the rest of the solid, a dot a dangling bond, and (g) one molecule or atom in the gas.", "surface": "GaAs(110), with one OH on each top Ga and one H on each top As.", "molecules": ["HF, hydrogen fluoride", "NH₃, ammonia"], "series": [{"series": "A molecule parts over two of the surface's atoms (the etchant: HF; the surface: GaAs(110), with one OH on each top Ga and one H on each top As; the atoms to which its halves are drawn: Ga and AsH)", "what_changes": "the proton's relay", "here": "NH₃"}, {"series": "A molecule parts over two of the surface's atoms (the etchant: HF; the proton's relay: NH₃; the atoms to which its halves are drawn: a cation and AsH)", "what_changes": "the surface and its site", "here": "GaAs(110), with one OH on each top Ga and one H on each top As; Ga and AsH"}], "method": {"slab": "The slab was cut from the bulk crystal, with 5 atomic layers and the same ending on its back. That and the lowest 2 atomic layers are held. The best arrangements from annealing with the learned potential PET-MAD-S were at most 0.01 eV lower in DFT. For this record DFT relaxed all but the 42 held atoms of the slab's 96 (Ga₃₀As₃₀H₂₄O₁₂), in a periodic cell of 11.98 by 11.30 Å at 90° (1.35 nm²) that is 27.5 Å high.", "dft": "Plane-wave PAW DFT, with a cutoff of 570 eV (around which the plane waves fade out), a 2×2 mesh of k-points shifted from Γ by 0.5 and 0.5 of a step, Gaussian smearing of 0.01 eV and a dipole correction. Each gas is one molecule in a box, at the same cutoff. Structures were converged on r²SCAN+rVV10's own forces, to 0.03 eV/Å unless a doubt says otherwise, by our optimiser, in which a learned potential only chooses the next point. Each energy is then a single point with a search for lower electronic states, magnetic ones included. The values in HSE06-D3(BJ), rev-vdW-DF2, RPBE and ωB97M-V are such single points on r²SCAN+rVV10's structures, and not those methods' own minima or saddles. RPBE has no dispersion term, so can put a state that dispersion binds, as it does a large adsorbed molecule, far too high.", "search": "Paths were searched with the potential PET-MAD (PET-MAD-S 1.6, learned from r²SCAN without spin), with D3(BJ) added. From 3 choices of reacting atoms it relaxed 326 poses with the bonds half made, tried to climb from 45 of them to saddles, and drove the bonds from 30 other starts, and found 37 paths, repeats included. 9 of the lowest paths were then tried in DFT. The record gives one that runs downhill from the gas if there is one, and otherwise the lowest, preferring those without side reactions. Each saddle has a negative curvature in DFT, and was followed down on both sides. A lower path, or another reaction altogether, may exist. Any barrier between the gas and the path's start wasn't searched for in DFT. Beside those counts, a second search from 38 new starts, with another learned potential, offered DFT one further path. The lowest product was also sought by a second search, from new starts.", "zero_point_terms": "They are harmonic, from the vibrations of 16 atoms at and around the reacting bonds, with all the others held.", "warnings": "The optimiser's points go through the program's interface for dynamics, which can warn of a trajectory's energy whenever the search jumps to an unrelated structure. A real change of electronic state at a given structure shows against its single point, and is then listed as a doubt."}, "known_errors": ["This sort of step hasn't been checked against measurements. Where 17 saddles from the same search were set against experiments, mostly for small molecules on silicon and metals, r²SCAN+rVV10's energy from the gas was off by 0.38 eV on average (70% of their mean size), and too low in 16.", "In a random 44 steps with a whole barrier, a harder search from another seed moved that by a mean 0.04 eV (3%), and lowered no highest saddle by over 0.05 eV, but in two it found only a barrier 0.3 or 0.5 eV (5 or 48%) higher. Of eight with a partial or stray path, it lowered one by 1.05 eV (75% of those barriers' mean). Of 11 with no barrier, it gave a saddle in one. ", "Energies are electronic ones, extrapolated to no smearing, with no zero-point, thermal or entropy terms and no spin–orbit coupling. They hold for this slab and coverage, and the slab's size wasn't varied for this case."], "doubts": ["Some of these results are doubtful; see the notes after them."], "reacting_bonds": {"mechanism_searched": "The molecule's F goes to Ga. Its H goes to AsH. The proton goes by way of NH₃, which takes it and gives up one of its own.", "site_and_mechanism": "over two bonded atoms", "bonds_to_form": ["Ga49–F97", "N99–H98", "As59–H100"], "bonds_to_break": ["F97–H98", "N99–H100"]}, "outcome": "Two saddles were found on the path. The step's largest rise is from intermediate 1 to the products apart.", "values": [{"quantity": "barrier", "definition": "The energy of saddle 2 less that of intermediate 1. It's the path's largest rise from a minimum to a later saddle. Each method takes its own largest such value, among the sound states that it calculated, so in HSE06-D3(BJ) and RPBE it's from the adsorbed complex to saddle 2.", "eV": {"r²SCAN+rVV10": 2.08, "HSE06-D3(BJ)": 2.31, "rev-vdW-DF2": 1.91, "RPBE": 1.69, "ωB97M-V": 2.12}, "agreement": "The slab's 4 methods with dispersion span 0.40 eV, or 19% of r²SCAN+rVV10's value.", "zero_point_term_to_add_eV": {"r²SCAN+rVV10": -0.23}}, {"quantity": "saddle's energy from the gas", "definition": "The energy of saddle 2 less that of the reactants apart. It's negative where the saddle lies below the gas's level.", "eV": {"r²SCAN+rVV10": 0.49, "HSE06-D3(BJ)": 0.85, "rev-vdW-DF2": 0.37, "RPBE": 0.89, "ωB97M-V": 0.71}, "agreement": "The slab's 4 methods with dispersion agree on the sign, and span 0.48 eV, or 98% of r²SCAN+rVV10's value. RPBE, without dispersion, has the same sign as r²SCAN+rVV10.", "zero_point_term_to_add_eV": {"r²SCAN+rVV10": 0.04}}, {"quantity": "reverse barrier, with further reactions", "definition": "The energy of saddle 2 less that of the path's end. It's the largest such rise on the way back from the path's end. It isn't that of the equation as written, since other bonds have changed too (in the path's end, As59–N99 formed).", "eV": {"r²SCAN+rVV10": 0.48, "HSE06-D3(BJ)": 0.46, "rev-vdW-DF2": 0.41, "RPBE": 0.2, "ωB97M-V": 0.39}, "agreement": "The slab's 4 methods with dispersion span 0.09 eV, or 19% of r²SCAN+rVV10's value.", "zero_point_term_to_add_eV": {"r²SCAN+rVV10": -0.08}}, {"quantity": "largest rise", "definition": "Each method's own largest rise from one state to a later one, between the reactants and the products, among the states that it calculated. In r²SCAN+rVV10 it's from intermediate 1 to the products apart. In r²SCAN+rVV10 its surface after the step lies 1.03 eV above the lowest product found, so a better way to the gas may need up to that much less.", "eV": {"r²SCAN+rVV10": 2.38, "HSE06-D3(BJ)": 2.61, "rev-vdW-DF2": 2.2, "RPBE": 1.76, "ωB97M-V": 2.38}, "agreement": "The slab's 4 methods with dispersion span 0.41 eV, or 17% of r²SCAN+rVV10's value.", "zero_point_term_to_add_eV": {"r²SCAN+rVV10": -0.27}}, {"quantity": "adsorption energy", "definition": "The energy of the adsorbed complex less that of the reactants apart. It's negative where the gas binds, before it reacts. Only places near the reacting sites were searched.", "eV": {"r²SCAN+rVV10": -1.51, "HSE06-D3(BJ)": -1.47, "rev-vdW-DF2": -1.45, "RPBE": -0.81, "ωB97M-V": -1.36}, "agreement": "The slab's 4 methods with dispersion agree on the sign, and span 0.15 eV, or 10% of r²SCAN+rVV10's value. RPBE, without dispersion, has the same sign as r²SCAN+rVV10.", "zero_point_term_to_add_eV": {"r²SCAN+rVV10": 0.17}}, {"quantity": "reaction energy", "definition": "The energy of the products apart less that of the reactants apart. It's negative where the step releases energy. The surface after was relaxed from this path's end, and may not be in its lowest form.", "eV": {"r²SCAN+rVV10": 0.79, "HSE06-D3(BJ)": 1.15, "rev-vdW-DF2": 0.66, "RPBE": 0.96, "ωB97M-V": 0.97}, "agreement": "The slab's 4 methods with dispersion agree on the sign, and span 0.49 eV, or 62% of r²SCAN+rVV10's value. RPBE, without dispersion, has the same sign as r²SCAN+rVV10.", "zero_point_term_to_add_eV": {"r²SCAN+rVV10": 0.0}}, {"quantity": "reaction energy to the lowest product found", "definition": "The same equation's energy, to the lowest product of a separate search over sites and conformers, which a learned potential proposed and DFT relaxed. No path to that product was calculated. This case's series take this value. Its route or site: over two bonded atoms. In it Ga37 is bonded to F97, As31, As47 and As43; As60 is bonded to H78, H100, Ga50 and Ga54; F97 is bonded to Ga37; H100 is bonded to As60. In the lowest product F97 lies 2.0 Å under As60, where it may not get directly from the gas.", "eV": {"r²SCAN+rVV10": -0.24, "HSE06-D3(BJ)": 0.11, "rev-vdW-DF2": -0.13, "RPBE": 0.24, "ωB97M-V": -0.14}, "agreement": "The slab's 4 methods with dispersion disagree on the sign, and span 0.35 eV, or 146% of r²SCAN+rVV10's value. RPBE, without dispersion, has the opposite sign to r²SCAN+rVV10."}, {"quantity": "reaction energy before anything leaves, with further reactions", "definition": "The energy of the path's end less that of the reactants apart. It isn't that of the equation as written, since other bonds have changed too (in the path's end, As59–N99 formed).", "eV": {"r²SCAN+rVV10": 0.01, "HSE06-D3(BJ)": 0.39, "rev-vdW-DF2": -0.04, "RPBE": 0.69, "ωB97M-V": 0.32}, "agreement": "The slab's 4 methods with dispersion disagree on the sign, and span 0.43 eV.", "zero_point_term_to_add_eV": {"r²SCAN+rVV10": 0.13}}, {"quantity": "desorption energy of what leaves, with further reactions", "definition": "The energy of the products apart less that of the path's end. It includes the surface's relaxation afterwards, and no barrier to it was searched for. In r²SCAN+rVV10 its surface after the step lies 1.03 eV above the lowest product found, so a better way to the gas may need up to that much less. It isn't that of the equation as written, since other bonds have changed too (in the path's end, As59–N99 formed).", "eV": {"r²SCAN+rVV10": 0.78, "HSE06-D3(BJ)": 0.76, "rev-vdW-DF2": 0.7, "RPBE": 0.27, "ωB97M-V": 0.65}, "agreement": "The slab's 4 methods with dispersion agree on the sign, and span 0.13 eV, or 17% of r²SCAN+rVV10's value. RPBE, without dispersion, has the same sign as r²SCAN+rVV10.", "zero_point_term_to_add_eV": {"r²SCAN+rVV10": -0.13}}], "rate_constants": {"about": "log₁₀ of rates in s⁻¹ over one saddle at one site, by harmonic transition-state theory. Each takes its method's energies, and r²SCAN+rVV10's quantum vibrations of the atoms that the zero-point terms cover, with those under 50 cm⁻¹ raised to that. The spread is that of the methods with dispersion. It isn't the whole error, since tunnelling, other paths, anharmonic motion and the other atoms' entropy are left out. None is given where a barrier is too low for the theory, or from a molecule that the method binds by under 3kT. They haven't been checked against measurements, and aren't rates of growth or etching.", "tables": [{"of": "From intermediate 1 over saddle 2. The products lie above this saddle, so the whole step can be far slower. In HSE06-D3(BJ) and RPBE another of the path's rises is larger, so there the step can be slower than this.", "rates": [{"celsius": 25, "log10_per_second": {"r²SCAN+rVV10": -17.5, "HSE06-D3(BJ)": -19.5, "rev-vdW-DF2": -14.6, "RPBE": -9.9, "ωB97M-V": -18.3}, "spread_in_decades": 4.9}, {"celsius": 250, "log10_per_second": {"r²SCAN+rVV10": -3.5, "HSE06-D3(BJ)": -4.7, "rev-vdW-DF2": -1.9, "RPBE": 0.8, "ωB97M-V": -4.0}, "spread_in_decades": 2.8}, {"celsius": 600, "log10_per_second": {"r²SCAN+rVV10": 4.0, "HSE06-D3(BJ)": 3.4, "rev-vdW-DF2": 5.0, "RPBE": 6.7, "ωB97M-V": 3.8}, "spread_in_decades": 1.6}]}]}, "notes": ["Where two minima follow each other on the path, the saddle between them wasn't located. They can differ in conformation or in bonding.", "The first search's path had its top at +0.62 eV from the reactants apart in r²SCAN+rVV10, and a saddle at which none of the step's bonds was clearly changing. So the search was repeated from another seed. This record gives the second path. The first's reaction energy is +0.76 eV."], "states": {"about": "All of these are r²SCAN+rVV10's, unless a key names another method. An atom's number is its place in the cell, and a bonded neighbour is any atom within about 1.3 times the sum of the covalent radii, which at a saddle can be a mere contact. Energies count from the surface before the step, with any arriving gas far away. An imaginary wavenumber is from DFT's curvature along a direction that the optimiser's model gave, so its size is a lower limit. Stiff vibrations are the harmonic ones above 1300 cm⁻¹, of the atoms around the reacting bonds alone. A slab's gap and edges are those of the whole thin slab at its k-points, surface states and underside included, so they aren't the material's own. Those points omit Γ, so they can overstate even the slab's gap, and serve only to compare states. Where a molecule has no bound empty level, its LUMO is a state of its box. The dipole is the whole cell's, and is positive where its positive end is on top.", "in_order": [{"state": "the surface before the step", "is": "a minimum", "stiff_vibrations_per_cm": [2225, 2226, 3817], "bonded_neighbours_Å": {"Ga49": "O61 1.81, As59 2.44, As55 2.44, As43 2.45", "As59": "H77 1.50, Ga49 2.44, Ga53 2.44, Ga38 2.45"}, "bader_charges_e": {"Ga49": 1.15, "As59": -0.31}, "gap_eV": {"r²SCAN+rVV10": 2.64, "HSE06-D3(BJ)": 3.11}, "band_edges_from_the_vacuum_eV": {"r²SCAN+rVV10": {"highest_filled": -5.56, "lowest_empty": -2.92}, "HSE06-D3(BJ)": {"highest_filled": -5.82, "lowest_empty": -2.71}}, "dipole_e_Å": 0.0}, {"state": "the first arriving gas", "is": "a molecule of HF", "lengths_Å": {"F97–H98": 0.92}, "stiff_vibrations_per_cm": [4095], "bonded_neighbours_Å": {"F97": "H98 0.92", "H98": "F97 0.92"}, "bader_charges_e": {"F97": -0.72, "H98": 0.72}, "homo_lumo_gap_eV": {"r²SCAN+rVV10": 9.73, "HSE06-D3(BJ)": 10.74}}, {"state": "the second arriving gas", "is": "a molecule of NH₃", "lengths_Å": {"N99–H100": 1.01}, "stiff_vibrations_per_cm": [1670, 1671, 3475, 3592, 3594], "bonded_neighbours_Å": {"N99": "H102 1.01, H100 1.01, H101 1.01", "H100": "N99 1.01"}, "bader_charges_e": {"N99": -1.05, "H100": 0.35}, "homo_lumo_gap_eV": {"r²SCAN+rVV10": 6.23, "HSE06-D3(BJ)": 6.76}}, {"state": "the adsorbed complex", "is": "a minimum off the path, the lowest that was found with the gas whole, which may lie at another site", "energy_eV": -1.51, "lengths_Å": {"N99–H98": 5.66, "F97–H98": 1.0, "N99–H100": 1.01, "H98–O67": 1.43, "N99–H62": 1.79}, "bonded_neighbours_Å": {"H62": "O61 0.99", "O67": "H68 0.97, Ga52 1.85", "F97": "H98 1.00", "H98": "F97 1.00", "N99": "H100 1.01, H101 1.01, H102 1.02", "H100": "N99 1.01"}, "bader_charges_e": {"H62": 0.62, "O67": -1.26, "F97": -0.8, "H98": 0.73, "N99": -1.12, "H100": 0.36, "sum over the atoms from the gas": -0.02}, "gap_eV": {"r²SCAN+rVV10": 2.62, "HSE06-D3(BJ)": 3.09}, "dipole_e_Å": 0.01}, {"state": "the path's start", "is": "a minimum", "energy_eV": -1.39, "lengths_Å": {"Ga49–F97": 2.96, "N99–H98": 1.42, "As59–H100": 3.59, "F97–H98": 1.05, "N99–H100": 1.02}}, {"state": "saddle 1", "is": "a saddle", "energy_eV": -1.38, "lengths_Å": {"Ga49–F97": 2.5, "N99–H98": 1.31, "As59–H100": 3.54, "F97–H98": 1.12, "N99–H100": 1.02}, "angles_deg": {"H98–F97–Ga49": 112, "F97–H98–N99": 179, "H100–N99–H98": 109, "N99–H100–As59": 81}, "imaginary_wavenumber_per_cm": 68, "bonded_neighbours_Å": {"Ga49": "O61 1.82, As55 2.45, As59 2.45, As43 2.53", "As59": "H77 1.50, Ga53 2.43, Ga38 2.44, Ga49 2.45", "F97": "H98 1.12", "H98": "F97 1.12, N99 1.31", "N99": "H101 1.01, H100 1.02, H102 1.04, H98 1.31", "H100": "N99 1.02"}, "bader_charges_e": {"Ga49": 1.24, "As59": -0.3, "F97": -0.8, "H98": 0.64, "N99": -1.14, "H100": 0.41}, "gap_eV": {"r²SCAN+rVV10": 2.62, "HSE06-D3(BJ)": 3.08}, "dipole_e_Å": 0.45}, {"state": "intermediate 1", "is": "a minimum", "energy_eV": -1.59, "lengths_Å": {"Ga49–F97": 1.88, "N99–H98": 1.05, "As59–H100": 3.32, "F97–H98": 1.7, "N99–H100": 1.05}, "bonded_neighbours_Å": {"Ga49": "O61 1.81, F97 1.88, As55 2.44, As59 2.44", "As59": "H77 1.51, Ga38 2.42, Ga53 2.43, Ga49 2.44", "F97": "Ga49 1.88", "H98": "N99 1.05", "N99": "H101 1.01, H100 1.05, H98 1.05, H102 1.06", "H100": "N99 1.05"}, "bader_charges_e": {"Ga49": 1.44, "As59": -0.33, "F97": -0.79, "H98": 0.53, "N99": -1.16, "H100": 0.52}, "gap_eV": {"r²SCAN+rVV10": 2.55, "HSE06-D3(BJ)": 3.01}, "dipole_e_Å": 0.72, "other_bonds_since_the_reactants": "As43–Ga49 parted"}, {"state": "intermediate 2", "is": "a minimum", "energy_eV": -1.3, "lengths_Å": {"Ga49–F97": 1.81, "N99–H98": 1.01, "As59–H100": 5.28, "F97–H98": 6.33, "N99–H100": 1.01}, "other_bonds_since_the_reactants": "As43–Ga49 parted"}, {"state": "saddle 2", "is": "a saddle", "energy_eV": 0.49, "lengths_Å": {"Ga49–F97": 1.81, "N99–H98": 1.01, "As59–H100": 1.53, "F97–H98": 3.8, "N99–H100": 2.04}, "angles_deg": {"H98–F97–Ga49": 114, "F97–H98–N99": 104, "H100–N99–H98": 107, "N99–H100–As59": 161}, "imaginary_wavenumber_per_cm": 82, "bonded_neighbours_Å": {"Ga49": "F97 1.81, O61 1.81, As55 2.41, As59 2.49", "As59": "H100 1.53, H77 1.53, Ga53 2.48, Ga49 2.49", "F97": "Ga49 1.81", "H98": "N99 1.01", "N99": "H102 1.01, H98 1.01, H101 1.02", "H100": "As59 1.53"}, "bader_charges_e": {"Ga49": 1.49, "As59": 0.13, "F97": -0.77, "H98": 0.36, "N99": -1.1, "H100": -0.06}, "gap_eV": {"r²SCAN+rVV10": 1.95, "HSE06-D3(BJ)": 2.41}, "dipole_e_Å": 0.06, "other_bonds_since_the_reactants": "Ga38–As59 and As43–Ga49 parted"}, {"state": "the path's end", "is": "a minimum", "energy_eV": 0.01, "lengths_Å": {"Ga49–F97": 1.82, "N99–H98": 1.02, "As59–H100": 1.5, "F97–H98": 2.04, "N99–H100": 2.59}, "bonded_neighbours_Å": {"Ga49": "O61 1.82, F97 1.82, As55 2.41, As59 2.51", "As59": "H100 1.50, H77 1.74, N99 2.24, Ga53 2.49, Ga49 2.51", "F97": "Ga49 1.82", "H98": "N99 1.02", "N99": "H101 1.01, H98 1.02, H102 1.02, As59 2.24", "H100": "As59 1.50"}, "bader_charges_e": {"Ga49": 1.46, "As59": 0.34, "F97": -0.78, "H98": 0.45, "N99": -1.14, "H100": -0.15}, "gap_eV": {"r²SCAN+rVV10": 2.4, "HSE06-D3(BJ)": 2.87}, "dipole_e_Å": 0.32, "other_bonds_since_the_reactants": "Ga38–H77 and As59–N99 formed, and Ga38–As59 and As43–Ga49 parted"}, {"state": "the surface after the step", "is": "a minimum", "lengths_Å": {"Ga49–F97": 1.8, "As59–H100": 1.51}, "stiff_vibrations_per_cm": [2031, 2139, 2182, 3826], "bonded_neighbours_Å": {"Ga49": "F97 1.80, O61 1.81, As55 2.41, As59 2.51", "As59": "H100 1.51, H77 1.53, Ga53 2.51, Ga49 2.51", "F97": "Ga49 1.80", "H100": "As59 1.51"}, "bader_charges_e": {"Ga49": 1.5, "As59": 0.21, "F97": -0.76, "H100": -0.15}, "gap_eV": {"r²SCAN+rVV10": 2.01, "HSE06-D3(BJ)": 2.47}, "band_edges_from_the_vacuum_eV": {"r²SCAN+rVV10": {"highest_filled": -5.82, "lowest_empty": -3.81}, "HSE06-D3(BJ)": {"highest_filled": -6.09, "lowest_empty": -3.62}}, "dipole_e_Å": -0.19, "other_bonds_since_the_reactants": "Ga38–As59 and As43–Ga49 parted"}, {"state": "the leaving gas", "is": "a molecule of NH₃", "lengths_Å": {"N99–H98": 1.01}, "stiff_vibrations_per_cm": [1669, 1669, 3474, 3591, 3592], "bonded_neighbours_Å": {"H98": "N99 1.01", "N99": "H98 1.01, H102 1.01, H101 1.01"}, "bader_charges_e": {"H98": 0.35, "N99": -1.05}, "homo_lumo_gap_eV": {"r²SCAN+rVV10": 6.23, "HSE06-D3(BJ)": 6.76}}]}, "structures": {"about": "Positions in Å of the reacting groups and the atoms that hold them, with the vacuum along +z. The minima and saddles are r²SCAN+rVV10's. The slab is periodic in its plane, so two bonded atoms may be printed a cell apart.", "the path's start": "Ga38 1.99 14.12 13.96; As43 4.01 9.92 14.00; Ga49 4.01 11.22 16.08; Ga53 -0.04 11.32 16.01; As55 6.00 12.64 15.95; As59 2.01 12.63 15.90; O61 4.11 9.95 17.37; H77 2.01 13.60 17.05; F97 3.59 12.29 18.82; H98 2.58 12.28 19.08; N99 1.20 12.26 19.41; H100 0.76 13.16 19.23; H101 1.07 12.06 20.40; H102 0.69 11.55 18.87", "saddle 1": "Ga38 1.99 14.12 13.93; As43 4.01 9.96 14.05; Ga49 4.00 11.27 16.21; Ga53 -0.03 11.32 15.99; As55 6.02 12.65 15.97; As59 2.00 12.64 15.88; O61 4.12 9.82 17.30; H77 1.91 13.64 17.00; F97 3.76 12.27 18.49; H98 2.71 12.19 18.88; N99 1.48 12.10 19.33; H100 1.03 13.01 19.26; H101 1.47 11.82 20.30; H102 0.91 11.43 18.78", "saddle 2": "Ga38 1.98 14.38 13.64; As43 4.02 10.10 14.24; Ga49 4.31 12.15 17.40; Ga53 -0.08 11.06 16.03; As55 6.12 12.87 15.98; As59 1.95 12.35 16.65; O61 4.86 10.56 18.08; H77 2.06 13.47 15.60; F97 4.22 13.46 18.64; H98 0.76 13.91 20.13; N99 0.13 13.68 19.37; H100 1.30 13.17 17.77; H101 -0.11 14.55 18.90; H102 -0.71 13.29 19.78", "the path's end": "Ga38 2.02 14.16 13.81; As43 4.00 10.12 14.23; Ga49 4.22 11.73 17.18; Ga53 -0.19 11.16 16.04; As55 6.07 12.77 16.03; As59 1.86 12.42 16.65; O61 4.38 9.95 17.50; H77 2.16 12.99 15.04; F97 4.17 12.43 18.86; H98 2.25 11.89 19.29; N99 1.37 11.96 18.79; H100 1.52 13.84 17.01; H101 0.83 12.73 19.17; H102 0.80 11.11 18.78"}, "notes_on_the_results": {"doubts": ["By the path's end, As59–N99 formed too. The equation doesn't show that, and the energies include it."]}, "run_times": ["search for the step's paths with the learned potential PET-MAD and D3(BJ), 2 runs (102 atoms): 3,101 to 5,375 s each on 16 vCPUs (AMD EPYC, Intel Xeon).", "starts for a second search with the learned potential PET-MAD and D3(BJ), 2 runs (102 atoms): 205 to 413 s each on 8 vCPUs (AMD EPYC, Intel Xeon).", "searches for saddles and their ends with a learned potential, and not DFT, 2 runs (102 atoms): 122 to 220 s each on one shared H100.", "single points on a second search's paths with the learned potential PET-MAD and D3(BJ), 2 runs (102 atoms): 237 to 263 s each on 4 vCPUs (AMD EPYC).", "r²SCAN+rVV10 relaxation, with the learned potential PET-MAD choosing the steps, 16 runs (96 to 102 atoms): 70 to 911 s each on 16 vCPUs (AMD EPYC, Intel Xeon, Intel Xeon Platinum 8488C).", "r²SCAN+rVV10 single point, with a search for lower electronic states, 28 runs (96 to 102 atoms): 161 to 649 s each on 16 vCPUs (AMD EPYC, AMD EPYC 9755, AMD EPYC 9R45, Intel Xeon, Intel Xeon 6975P-C).", "r²SCAN+rVV10 relaxation of a molecule in the DFT code, with the learned potential PET-MAD choosing the steps, 5 runs (2 to 4 atoms): 11 to 30 s each on 8 vCPUs (AMD EPYC).", "r²SCAN+rVV10 single point of a molecule in the DFT code, with a search for lower electronic states, 5 runs (2 to 4 atoms): 17 to 48 s each on 8 vCPUs (AMD EPYC, Intel Xeon).", "r²SCAN+rVV10 search for saddles and their ends in the DFT code, with the learned potential PET-MAD choosing the steps, 2 runs (102 atoms): 3,349 to 3,991 s each on 16 vCPUs (AMD EPYC).", "search for the lowest product with the learned potential PET-MAD and D3(BJ), 2 runs (98 to 102 atoms): 330 to 459 s each on 16 vCPUs (AMD EPYC, Intel Xeon).", "first guesses at the step's saddles with the learned potential PET-MAD and D3(BJ) (98 atoms): 191 s on 16 vCPUs (Intel Xeon).", "relaxations with a learned potential, and not DFT (98 atoms): 61 s on one shared H100.", "checks of the proposed structures with the learned potential PET-MAD and D3(BJ) (98 atoms): 13 s on 8 vCPUs (Intel Xeon).", "rev-vdW-DF2 single point, with a search for lower electronic states, 2 runs (96 to 98 atoms): 161 to 306 s each on 16 vCPUs (Intel Xeon).", "RPBE single point, with a search for lower electronic states, 2 runs (96 to 98 atoms): 114 to 121 s each on 16 vCPUs (AMD EPYC).", "HSE06-D3(BJ) single point, with a search for lower electronic states (98 atoms): 43 s on one H100.", "ωB97M-V single point, with a search for lower electronic states, 2 runs (96 to 98 atoms): 85 to 89 s each on one H100.", "rev-vdW-DF2 single point of a molecule in the DFT code, with a search for lower electronic states, 4 runs (2 to 4 atoms): 9 to 19 s each on 8 vCPUs (AMD EPYC).", "RPBE single point of a molecule in the DFT code, with a search for lower electronic states, 4 runs (2 to 4 atoms): 6 to 9 s each on 8 vCPUs (AMD EPYC).", "HSE06-D3(BJ) single point of a molecule in the DFT code, with a search for lower electronic states, 4 runs (2 to 4 atoms): 10 to 18 s each on 8 vCPUs (AMD EPYC).", "ωB97M-V single point of a molecule in the DFT code, with a search for lower electronic states, 4 runs (2 to 4 atoms): 30 to 58 s each on 8 vCPUs (AMD EPYC).", "HSE06-D3(BJ) single point, with a search for lower electronic states (96 atoms): 2,691 s on 16 vCPUs (Intel Xeon).", "a run of the DFT code that needed more memory (96 atoms): 2,822 s on 16 vCPUs (Intel Xeon).", "rev-vdW-DF2 single points on 6 structures in the DFT code, with a search for lower electronic states, 2 runs (102 atoms): 1,030 to 1,325 s each on 16 vCPUs (AMD EPYC, AMD EPYC 9755).", "RPBE single points on 6 structures in the DFT code, with a search for lower electronic states, 2 runs (102 atoms): 1,156 to 1,263 s each on 16 vCPUs (AMD EPYC 9755, Intel Xeon).", "HSE06-D3(BJ) single points on 6 structures in the DFT code, with a search for lower electronic states, 2 runs (102 atoms): 189 to 190 s each on one H100.", "ωB97M-V single points on 6 structures in the DFT code, with a search for lower electronic states, 2 runs (102 atoms): 522 to 543 s each on one H100.", "r²SCAN+rVV10 force constants by finite differences in the DFT code, 12 runs (96 to 102 atoms): 1,482 to 5,669 s each on 16 vCPUs (AMD EPYC, Intel Xeon).", "r²SCAN+rVV10 force constants by finite differences in the DFT code, 4 runs (2 to 4 atoms): 25 to 83 s each on 8 vCPUs (AMD EPYC)."]}